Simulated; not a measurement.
{"formula": "CrVO4", "space_group": "C2/m", "property": "lattice thermal conductivity", "of": {"temperature_K": 300}, "method": {"name": "the phonons' Boltzmann equation with three-phonon, four-phonon and isotope scattering but none by spins, and wave-like tunnelling between branches, on forces from r²SCAN+U", "program": "The DFT code, phono3py 4.13 and FourPhonon 1.3, with our own scripts for the force constants", "known_error": "In our test of r²SCAN near 300 K on 44 crystals that are bonded in three dimensions, it lay typically 13% above single crystals' measured values and 50% above polycrystals', and one in ten was off by a factor of 2. None of those was a metal or a magnet, or held hydrogen."}, "notes": ["The conductivity is a mean over directions, for the perfect lattice as it is at 0 K, whether or not that survives to this temperature.", "The force constants were fitted to the forces in 36 randomly displaced supercells, with Born charges found by perturbation theory with PBEsol+U, on the crystal as relaxed in that, with a U of 2.8 eV on Cr and 2.4 eV on V.", "The forces are those of the antiferromagnetic state that was calculated, at 0 K. Heat that the spins carry is left out, and so is their scattering of phonons. That scattering would lower the lattice's part, above all where the spins are disordered. In our test at 300 K, MnF₂, MnO and MnTe, and NiO and Fe₂O₃ with a U, came out at 0.7 to 1.4 times their measured conductivities, but Cr₂O₃ at 3.4 times.", "The strongest bonds set the cubic forces' share, which says little of a loosely held atom.", "The carriers' medians are weighted by the heat that each mode carries, and that of the free path needn't be the product of the other two. These medians follow whichever modes still carry the heat, so more scattering can raise them.", "Branches are counted from the lowest at each wavevector.", "The phonons' mesh has 250 wavevectors, and a listed mode's share of the heat is that of all its equivalent wavevectors together. The modes nearest Γ also stand for the longer waves that the mesh misses, so their shares, and those of the lowest frequencies, depend on the mesh.", "Tunnelling between branches is in the conductivity, and is left out of the shares of the heat and of the medians.", "An element's sites are numbered in the order in which the structure lists them.", "The heat capacity and the diffusivity too are the vibrations' alone.", "Wavevectors q are in the reciprocal axes of the conventional cell.", "The remaining notes are on the crystal's structure and ground state.", "A real form can lie above another if it is made at high pressure or temperature. DFT can also misrank two forms, as r²SCAN puts rutile above anatase, and hcp Co above bcc.", "In our tests on oxides, the gap in r²SCAN with a U missed measured ones by 0.5 eV on average, and was about as often too wide as too narrow.", "r²SCAN+U can choose the wrong magnetic order, or give one to a crystal that really has none."], "structure": {"cell": {"a": 9.802, "b": 8.846, "c": 6.821, "beta": 107.36}, "sites": [["Cr", "4g", 0, 0.1796, 0], ["Cr", "4i", 0.2024, 0, 0.3575], ["V", "4h", 0, 0.2514, 0.5], ["V", "4i", 0.2743, 0, 0.8986], ["O", "4i", 0.1395, 0, 0.0408], ["O", "4i", 0.2069, 0, 0.6401], ["O", "8j", 0.0456, 0.153, 0.2996], ["O", "8j", 0.1347, 0.3402, 0.0274], ["O", "8j", 0.1447, 0.3535, 0.6107]], "relaxed_in": "r²SCAN+U (U = 1 eV on Cr and 1 eV on V)", "starting_structure": "a measured one from the Crystallography Open Database"}, "values": {"conductivity_W_per_m_K": 9.4, "conductivity_by_axis_W_per_m_K": {"a": 9.5, "b": 8.1, "c": 10}, "principal_conductivities_W_per_m_K": [8.1, 9.3, 11], "isotopically_pure_conductivity_W_per_m_K": 9.4, "conductivity_in_100_nm_grains_W_per_m_K": 5.6, "conductivity_by_axis_within_one_100_nm_grain_W_per_m_K": {"a": 5.7, "b": 5.0, "c": 6.1}, "frequency_below_which_heat_is_carried_in_100_nm_grains_cm-1": {"50%": 94, "90%": 288}, "percent_of_heat_by_the_lowest_three_branches_in_100_nm_grains": 54, "lattice_thermal_diffusivity_mm2_per_s": 3.7, "isochoric_heat_capacity_MJ_per_m3_K": 2.5, "heat_carriers": {"median_free_path_nm": 69, "median_speed_km_per_s": 3.7, "median_lifetime_ps": 16, "percent_of_heat_capacity_that_carries_half_the_heat": 0.59}, "frequency_below_which_heat_is_carried_cm-1": {"50%": 74, "90%": 218}, "percent_of_heat_by_frequency_cm-1": {"0 to 50": 25, "50 to 100": 46, "100 to 150": 11, "150 to 200": 7, "200 to 250": 4, "250 to 300": 2, "300 to 350": 2, "over 350": 4}, "percent_of_heat_by_branch": {"1": 33, "2": 25, "3": 14, "4": 3, "5": 2, "6": 1, "7 to 72": 22}, "modes_that_carry_the_most_heat": [{"branch": 1, "at": "q = (1/5, 0, 0)", "equivalent_wavevectors": 2, "frequency_cm-1": 27, "speed_km_per_s": 4.3, "lifetime_ps": 140, "percent_of_heat": 5.2}, {"branch": 3, "at": "q = (0, 1/5, 0)", "equivalent_wavevectors": 2, "frequency_cm-1": 57, "speed_km_per_s": 7.3, "lifetime_ps": 27, "percent_of_heat": 3.1}, {"branch": 3, "at": "q = (1/5, 0, 0)", "equivalent_wavevectors": 2, "frequency_cm-1": 52, "speed_km_per_s": 7.3, "lifetime_ps": 30, "percent_of_heat": 3.1}, {"branch": 3, "at": "q = (1/5, 0, −1/5)", "equivalent_wavevectors": 2, "frequency_cm-1": 84, "speed_km_per_s": 7.6, "lifetime_ps": 19, "percent_of_heat": 3.1}, {"branch": 2, "at": "q = (1/5, 1/5, 0)", "equivalent_wavevectors": 4, "frequency_cm-1": 37, "speed_km_per_s": 3.6, "lifetime_ps": 62, "percent_of_heat": 3.1}, {"branch": 3, "at": "q = (0, 0, 1/5)", "equivalent_wavevectors": 2, "frequency_cm-1": 87, "speed_km_per_s": 8.0, "lifetime_ps": 13, "percent_of_heat": 2.4}, {"branch": 1, "at": "q = (1/5, 1/5, 0)", "equivalent_wavevectors": 4, "frequency_cm-1": 37, "speed_km_per_s": 3.7, "lifetime_ps": 44, "percent_of_heat": 2.3}, {"branch": 1, "at": "q = (0, 0, 1/5)", "equivalent_wavevectors": 2, "frequency_cm-1": 34, "speed_km_per_s": 3.4, "lifetime_ps": 69, "percent_of_heat": 2.3}], "heat_capacity_weighted_anharmonic_linewidth_percent_of_frequency": 1.3, "cubic_forces_at_classical_thermal_displacements_percent_of_harmonic": 14, "four_phonon_percent_of_heat_carrying_phonons_scattering": 13, "tunnelling_percent_of_conductivity": 6}, "ground_state": {"method": "r²SCAN+U", "program": "dft", "energy_above_hull_meV_per_atom": 12, "magnetic_order": "antiferromagnetic"}, "notes_on_the_results": {"notes": ["The direction of the lowest principal value lies along b.", "The conductivity would be 22% higher without four-phonon scattering, and unchanged in the relaxation-time approximation.", "Our own correction for the longest sound waves, which phono3py's mesh samples poorly, gives 17% of the conductivity.", "The grains' walls are taken to scatter every phonon. The conductivity in grains includes 0.54 W/(m K) of tunnelling, which was calculated again with the walls' scattering added to the modes' widths. The values by axis within one grain include tunnelling.", "Tunnelling isn't calculated again for the mean values without four-phonon scattering and with one isotope of each element, but is held at 0.53 W/(m K).", "By the fitted force constants, the lowest optical mode at Γ is 84 cm⁻¹, with 69% of its kinetic energy on O (31% on O5 and 17% on O4) and 27% on Cr (15% on Cr2 and 12% on Cr1); and the lowest mode of the waves that double the cell, at q = (1/2, 1/2, 0), is 72 cm⁻¹, moving the atoms mostly along c, with 40% of its kinetic energy on O (11% on O4 and 11% on O3), 31% on Cr (16% on Cr1 and 15% on Cr2) and 29% on V (16% on V1 and 13% on V2). A mode can be low because its atoms are heavy, so these shares needn't show which atom is held most loosely.", "A separate calculation of its harmonic spectrum, by frozen waves, found no imaginary mode at its own wavevectors.", "The remaining notes are on the crystal's structure and ground state.", "The crystal lies 12 meV per atom above another structure of this formula, a measured one (COD 1537316) in space group Cmcm."]}, "run_times": {"this_property": ["Drawing of randomly displaced supercells: 4 s on 4 vCPUs (Intel Xeon).", "r²SCAN+U single point, 3 runs (spin-polarised): from 4 s (240 atoms, 1 k-point) to 5 s (240 atoms, 2 k-points) on one H100 GPU, summing to 13 s.", "r²SCAN+U single point, 31 runs (spin-polarised): from 33 s (144 atoms, 2 k-points) to 5.4 min (240 atoms, 6 k-points) on 16 vCPUs, summing to 55 min.", "r²SCAN+U single point, 6 runs (spin-polarised): from 65 s to 8.2 min (both of those: 144 atoms, 2 k-points) on 4 vCPUs, summing to 24 min.", "PBEsol+U single point, 2 runs (48 atoms, spin-polarised): 23 s (24 k-points) and 36 s (72 k-points) on 16 vCPUs (AMD EPYC).", "PBEsol+U relaxation (48 atoms, 24 k-points, spin-polarised, 5 steps): 28 s on 16 vCPUs (AMD EPYC).", "PBEsol+U single point with band energies, 3 runs (48 atoms, 72 k-points, spin-polarised): from 57 s (bands at 27 k-points) to 90 s (bands at 53 k-points) on 16 vCPUs (AMD EPYC), summing to 3.6 min.", "PBEsol+U DFPT permittivity and Born charges with their ground state (48 atoms, 30 k-points, 48-point k-mesh for the field's response in a reduced basis, spin-polarised): 17 min on 32 vCPUs (AMD EPYC).", "phono3py and FourPhonon, phonon Boltzmann transport with three-phonon scattering and randomly sampled four-phonon processes, after a fit of force constants to given forces (24 atoms, 250 three-phonon q-points): 16 min on 16 vCPUs (AMD EPYC).", "Together these used 31 vCPU-hours and 13 s of an H100."]}}